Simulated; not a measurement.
{"formula": "ScPd2Sn", "space_group": "Fm-3m", "property": "vacancy", "of": {"defect": "Sn vacancy", "ends_as": "Pd on Sn's site beside a vacancy of Pd", "charge": 0}, "method": {"name": "r²SCAN supercell, relaxed in a fixed cell", "program": "dft", "known_error": "In 25 pure metals the vacancy's energy was 0.3 eV from the measured one on average and up to 1.1 eV off; no alloy or metallic compound was checked, and of magnetic compounds only two oxides, whose O vacancies were 0.3 and 0.9 eV too high."}, "notes": ["It is in a supercell of 64 atoms that repeats every 11.3 Å.", "In the compound the chemical potential of Sn is at most its element's, and wherever it is lower, the vacancy costs less by as much.", "The values leave out spin–orbit coupling."], "structure": {"cell": {"a": 6.539}, "sites": [["Sc", "4a", 0, 0, 0], ["Pd", "8c", 0.25, 0.25, 0.25], ["Sn", "4b", 0.5, 0.5, 0.5]], "relaxed_in": "r²SCAN", "starting_structure": "a measured one from the Crystallography Open Database"}, "values": {"formation_energy_with_its_atom_put_in_its_element_eV": 1.58, "the_same_with_no_atom_moved_eV": 2.66, "element_as": "grey Sn (space group Fd-3m)", "change_of_net_moment_muB": 0.0}, "ground_state": {"method": "r²SCAN", "program": "dft", "energy_above_hull_meV_per_atom": 0, "magnetic_order": "none"}, "notes_on_the_results": {"notes": ["Relaxing moves the nearest atoms: 8 Pd by between 2.75 Å inwards and 0.32 Å outwards; 6 Sc by 0.22 Å inwards on average. One Pd atom moves into the empty site and leaves its own, so the defect is an antisite beside a vacancy of Pd. The distances that shorten by 0.4 Å or more, to under 3.6 Å, are 3 Pd–Sc from 5.42 to 3.03 Å, 3 Pd–Pd from 4.62 to 2.88 Å and 1 Pd–Pd from 5.66 to 3.07 Å.", "One Pd lies 5.4 Å away, about as far as the supercell reaches, yet its bond to one Pd, which is 4.6 Å from the defect, goes from 3.27 to 3.39 Å. So the distortion may be that of the defect and its copies together, and a lone one's may differ. Those distances are from the nearer of the moved atom's old and new sites. A learned potential (PET-OMat) gave DFT its first guess, and found no other low minimum by pushing the atoms around this vacancy. The potential also relaxed nearby atoms of other elements into the empty site. Only its lowest result was a further starting structure for DFT, with one Pd moved in from 2.8 Å away. That led to the lowest form. A form with the site still empty could persist behind a barrier, which wasn't calculated. Such a search can miss a still lower form. Also relaxed: the same site from its first guess, 0.95 eV higher (its largest move is Pd's 0.13 Å)."]}, "run_times": {"this_property": ["The learned potential PET-OMat, relaxations of a supercell with a vacancy (63 atoms, 1 defect position): 32 s on 16 vCPUs (Intel Xeon).", "r²SCAN relaxation in a fixed cell (63 atoms, 3×3×3 k-mesh, 3 steps): 21 s on 16 vCPUs (AMD EPYC).", "r²SCAN relaxation in a fixed cell, 2 runs (3×3×3 k-mesh): 6.4 min (64 atoms, 4 steps) and 14 min (63 atoms, 5 steps) on 4 vCPUs (Intel Xeon).", "r²SCAN single point, 9 runs: from 2 s (4 atoms, 432 k-points) to 16 min (63 atoms, 5×5×5 k-mesh) on 4 vCPUs, summing to 42 min.", "Together these used 4.4 vCPU-hours.", "Its runs, timed or not, include those on the perfect crystal, but not any shared ones behind its element's energy.", "Besides those, the learned potential PET-OMat, relaxations with an atom of another element moved into the empty site: 6 min on 16 vCPUs (AMD EPYC), for 64 vacancies at once."]}}